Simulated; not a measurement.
{"formula": "KCaRu2O8", "space_group": "P-3m1", "property": "band gap", "method": {"name": "HSE06, without phonons or spin–orbit coupling", "program": "dft", "known_error": "In our tests HSE06 and r²SCAN disagreed on which magnets are half-metals, as on Co₂MnSi and Co₂FeSi, and we have no test of one spin's gap against measurement."}, "notes": ["HSE06 exaggerates a metal's splitting of the spins, and can make a half-metal of one that really has no such gap, or no moments.", "The calculation keeps the crystal's symmetry, so it could miss a gap that needs orbitals or charges to order, or atoms to pair.", "Spin–orbit coupling, which is left out, can open a gap in a partly filled 4d or 5d shell.", "An atomic sphere holds only a third to three quarters of a 4d or 5d ion's spin.", "The remaining notes are on the crystal's structure and ground state.", "Without a U, r²SCAN can turn an insulating oxide or halide with moments into a metal.", "r²SCAN can give a metal moments that are too large, or that the real one lacks, and can choose the wrong order."], "caution": "The crystal's structure or ground state is in some doubt; see the notes after the results.", "structure": {"cell": {"a": 5.868, "c": 7.513}, "sites": [["K", "1a", 0, 0, 0], ["Ca", "1b", 0, 0, 0.5], ["Ru", "2d", "1/3", "2/3", 0.2205], ["O", "2d", "1/3", "2/3", -0.0087], ["O", "6i", 0.1711, 0.8289, 0.2983]], "relaxed_in": "r²SCAN", "starting_structure": "a calculated one from the Alexandria database"}, "values": {"band_gap_eV": 0.0, "gap_of_one_spin_eV": 3.99, "sizes_of_the_largest_moments_within_atomic_spheres_μB": {"Ru": 0.61, "O": 0.16}}, "ground_state": {"method": "r²SCAN", "program": "dft", "energy_above_hull_meV_per_atom": 72, "band_gap_eV": 0.0, "magnetic_order": "ferromagnetic", "kind_of_order_is_decided_in_this_method": false}, "notes_on_the_results": {"notes": ["It is a half-metal in HSE06: the minority spin has a gap of 3.99 eV, with the Fermi level about 2.2 eV above the gap's lower edge.", "In r²SCAN it is a half-metal too.", "The remaining notes are on the crystal's structure and ground state.", "The magnetic order is undecided, since the lowest states are too close to rank with confidence.", "The ground state's Fermi level lies about 0.1 eV below a gap of about 0.7 eV, with 1 hole between them for every 12 atoms.", "The ground state leaves out spin–orbit coupling, which is strong on Ru, and can change or remove the moments, and with them the order and any gap."]}, "run_times": {"this_property": ["HSE06 single point with band energies (12 atoms, 100 k-points, bands at 5 k-points, spin-polarised): 54 s on 16 vCPUs (Intel Xeon).", "HSE06 single point with band energies (12 atoms, 100 k-points, bands at 5 k-points, spin-polarised): 68 s on 32 vCPUs (Intel Xeon).", "PBEsol+U single point, 4 runs (12 atoms, 18 k-points, spin-polarised): 8 to 19 s each on 4 vCPUs (Intel Xeon), summing to 45 s.", "PBEsol+U search for the lowest filling of the orbitals (12 atoms, 18 k-points, spin-polarised, light settings): 2.0 min on 4 vCPUs (Intel Xeon).", "Together these used 62 vCPU-minutes."]}}